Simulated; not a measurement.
{"formula": "K3Ta2AsS11", "space_group": "Cc", "property": "surface energy and band edges", "of": {"face": "(0 1 0)", "termination": "half a plane of K, with S at 1.39 Å, half a plane of K at 1.74 Å and S at 1.86 Å beneath it as cut"}, "method": {"name": "r²SCAN on a slab, with HSE06 for the band edges that are marked so", "program": "dft", "known_error": "In our tests on ten faces, ionisation energies were on average 0.4 eV off in HSE06 and 0.8 in r²SCAN, and up to 1.1 and 1.7 too low (MgO), and seven faces' affinities 0.3 and 0.4 eV off on average, and up to 0.9 and 1.2; the surface energy is untested."}, "notes": ["The cut isn't flat, but goes round some atoms.", "The slab is bare and stoichiometric. A learned potential (PET-OMat) chose its cut and starting positions, from which r²SCAN relaxed it, with its middle held. A reconstruction may have been missed.", "The values leave out spin–orbit coupling.", "The remaining notes are on the crystal's structure and ground state.", "The gap in r²SCAN is typically 20 to 30% too narrow, by our tests."], "caution": "The crystal's structure or ground state is in some doubt; see the notes after the results.", "structure": {"cell": {"a": 14.444, "b": 12.679, "c": 9.607, "beta": 99.81}, "sites": [["K", "4a", 0, 0.0661, 0], ["K", "4a", 0.1236, 0.413, 0.7592], ["K", "4a", 0.2455, 0.0709, 0.6598], ["Ta", "4a", 0.1998, 0.23, 0.2801], ["Ta", "4a", 0.3892, 0.2914, 0.098], ["As", "4a", 0.4626, 0.1496, 0.8344], ["S", "4a", 0.0368, 0.1667, 0.6865], ["S", "4a", 0.0974, 0.3024, 0.0721], ["S", "4a", 0.1176, 0.3488, 0.4263], ["S", "4a", 0.1327, 0.0803, 0.3324], ["S", "4a", 0.2048, 0.2047, 0.0263], ["S", "4a", 0.3028, 0.4562, 0.0386], ["S", "4a", 0.3077, 0.4066, 0.2444], ["S", "4a", 0.3315, 0.2506, 0.4795], ["S", "4a", 0.3668, 0.1666, 0.3103], ["S", "4a", 0.4001, 0.3104, 0.844], ["S", "4a", 0.4066, 0.0993, 0.0324]], "relaxed_in": "r²SCAN", "starting_structure": "a measured one from the Crystallography Open Database", "slab": {"atoms": 102, "thickness_A": 19.0, "surface_cell": {"a": 9.61, "b": 14.44, "gamma": 80.2}}}, "values": {"surface_energy_J_per_m2": 0.2, "ionisation_energy_eV": 4.57, "electron_affinity_eV": 2.43, "ionisation_energy_hse06_eV": 4.94, "electron_affinity_hse06_eV": 2.16, "gap_at_face_eV": 2.13, "tensile_surface_stress_averaged_over_directions_N_per_m": 0.0, "outer_atoms_move_out_from_slab_middle_A": {"K": -0.54}}, "ground_state": {"method": "r²SCAN", "program": "dft", "energy_above_hull_meV_per_atom": 0, "magnetic_order": "none"}, "notes_on_the_results": {"notes": ["The cut breaks 17.6 K–S (3.16 to 3.73 Å) bonds per nm², besides 2.9 K–S (3.98 to 4.02 Å) and 1.5 K–As (3.94 Å) contacts, for the two new faces together.", "Another cut of this face gives 0.14 J/m².", "The remaining notes are on the crystal's structure and ground state.", "Its volume ends 5% larger than in the measured structure from which it began, which is beyond the usual error."]}, "run_times": {"this_property": ["The learned potential PET-OMat, first guess at the structure, which DFT may not use (34 atoms): 16 s on 4 vCPUs (AMD EPYC).", "The learned potential PET-OMat, screening and relaxations of candidate slabs, 4 runs (at most 128 atoms): from 81 s (1 face) to 8.2 min (13 faces) on 16 vCPUs, summing to 13 min.", "r²SCAN relaxation in a fixed cell, 6 runs (4 k-points, cell with vacuum): from 67 s (68 atoms, 8 steps) to 3.1 min (102 atoms, 11 steps) on 16 vCPUs (Intel Xeon), summing to 12 min.", "r²SCAN single point, 26 runs: from 18 s (34 atoms, 24 k-points) to 11 min (102 atoms, 36 k-points, cell with vacuum) on 16 vCPUs (Intel Xeon), summing to 74 min.", "r²SCAN single point with band energies, 3 runs (102 atoms, bands at 14 k-points, cell with vacuum): from 3.8 min to 4.7 min (both of those: 6 k-points) on 16 vCPUs (Intel Xeon), summing to 13 min.", "r²SCAN single point with band energies, 2 runs (34 atoms, 12 k-points, bands at 1 k-point): 49 s each on 4 vCPUs (Intel Xeon).", "HSE06 single point with band energies (34 atoms, 12 k-points, bands at 3 k-points): 68 s on 32 vCPUs (Intel Xeon).", "HSE06 single point, 3 runs (68 atoms, cell with vacuum): from 1.7 min (2 k-points) to 5.1 min (4 k-points) on 16 vCPUs (Intel Xeon), summing to 9.5 min.", "Together these used 33 vCPU-hours.", "These runs were for 8 cuts of its faces together."]}}